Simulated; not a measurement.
{"formula": "ScB12", "space_group": "Fm-3m", "property": "shifts of the vibrations at Γ with pressure", "method": {"name": "harmonic modes at Γ, from force constants by perturbation theory in r²SCAN, in cells with 2% less and more volume, with the shape and atoms relaxed", "program": "The DFT code, with our own scripts for the modes and their slopes", "known_error": "In our only test on a metal, Sb, the slope was nearly twice the measured one, while in 14 insulators without moments, half of 62 measured slopes, all under 10 cm⁻¹ per GPa, were met within 0.4."}, "notes": ["A Grüneisen parameter is −d ln ν/d ln V, and a slope is that times the frequency over the bulk modulus, both at zero pressure and 0 K.", "A line whose frequency is imaginary or zero is given no shift.", "In our tests, two codes' Grüneisen parameters differed by up to 0.15 for lines above 170 cm⁻¹, and mostly by up to 0.4 for those from 90 to 150, and none under 90 was compared.", "A negative frequency is an imaginary one.", "The k-points can move a metal's low modes far: in our tests a denser mesh raised one by half in one metal, and made a large imaginary one real in another."], "caution": "Some of these results are doubtful; see the notes after them.", "values": {"highest_mode_slope_cm-1_per_GPa": 5.9, "highest_mode_gruneisen_parameter": 1.19, "least_gruneisen_parameter_of_modes_from_50_cm-1": -0.27, "modes": [{"frequency_cm-1": -48, "symmetry": "T2u", "allowed_in": "neither Raman nor infrared", "gruneisen_parameter": null, "slope_cm-1_per_GPa": null, "kinetic_energy_and_motion": "B 100%"}, {"frequency_cm-1": 237, "symmetry": "T1u", "allowed_in": "infrared", "gruneisen_parameter": 2.08, "slope_cm-1_per_GPa": 2.2, "kinetic_energy_and_motion": "Sc 74%, B 26%"}, {"frequency_cm-1": 531, "symmetry": "A2g", "allowed_in": "neither Raman nor infrared", "gruneisen_parameter": -0.27, "slope_cm-1_per_GPa": -0.7, "kinetic_energy_and_motion": "B 100%"}, {"frequency_cm-1": 660, "symmetry": "Eg", "allowed_in": "Raman", "gruneisen_parameter": 1.0, "slope_cm-1_per_GPa": 2.9, "kinetic_energy_and_motion": "B 100%"}, {"frequency_cm-1": 738, "symmetry": "T1u", "allowed_in": "infrared", "gruneisen_parameter": 1.25, "slope_cm-1_per_GPa": 4.1, "kinetic_energy_and_motion": "B 100%; stretches B–B"}, {"frequency_cm-1": 821, "symmetry": "T2g", "allowed_in": "Raman", "gruneisen_parameter": 1.2, "slope_cm-1_per_GPa": 4.4, "kinetic_energy_and_motion": "B 100%; stretches B–B"}, {"frequency_cm-1": 867, "symmetry": "T1u", "allowed_in": "infrared", "gruneisen_parameter": 1.3, "slope_cm-1_per_GPa": 5.0, "kinetic_energy_and_motion": "B 100%; stretches B–B"}, {"frequency_cm-1": 1023, "symmetry": "Eg", "allowed_in": "Raman", "gruneisen_parameter": 1.23, "slope_cm-1_per_GPa": 5.6, "kinetic_energy_and_motion": "B 100%; stretches B–B"}, {"frequency_cm-1": 1075, "symmetry": "A1g", "allowed_in": "Raman", "gruneisen_parameter": 1.46, "slope_cm-1_per_GPa": 7.0, "kinetic_energy_and_motion": "B 100%; stretches B–B"}, {"frequency_cm-1": 1110, "symmetry": "T2g", "allowed_in": "Raman", "gruneisen_parameter": 1.19, "slope_cm-1_per_GPa": 5.9, "kinetic_energy_and_motion": "B 100%; stretches B–B"}], "other_modes_as_cm-1_and_gruneisen_parameter": [[485, 1.36], [494, 0.27], [684, 0.85], [704, 1.17], [1007, 1.25]], "bulk_modulus_GPa": 224}, "structure": {"cell": {"a": 7.4}, "sites": [["Sc", "4a", 0, 0, 0], ["B", "48i", 0.5, 0.1693, 0.1693]], "relaxed_in": "r²SCAN", "starting_structure": "a measured one from the Crystallography Open Database"}, "ground_state": {"method": "r²SCAN", "program": "dft", "energy_above_hull_meV_per_atom": 0, "magnetic_order": "none"}, "notes_on_the_results": {"notes": ["If it's really a metal, free electrons largely hide the infrared lines.", "The lowest frequency is too near zero to tell whether the crystal would distort, since for such a vibration a real one under 60 cm⁻¹ can't be told from an imaginary one.", "Its harmonic spectrum, by frozen waves, leaves it unsettled whether any mode is imaginary. The lowest came out at 52i cm⁻¹ at Γ."]}, "run_times": {"this_property": ["r²SCAN relaxation in a fixed cell, 3 runs (13 atoms, 1,024 k-points): from 3 s (2 steps) to 4 s (3 steps) on 16 vCPUs (AMD EPYC), summing to 10 s.", "r²SCAN DFPT Γ-point phonons with their ground state, 3 runs (13 atoms, 1,024 k-points): 69 to 77 s each on 16 vCPUs (AMD EPYC), summing to 3.7 min.", "Together these used 62 vCPU-minutes."]}}